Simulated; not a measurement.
{"formula": "Ca2MgTaO6", "space_group": "P2_1/c", "property": "magnetic ground state among collinear orders", "method": {"name": "r²SCAN", "program": "dft", "known_error": "On oxides and halides that come out as metals without a U in our tests, it told rightly whether a magnet has a net moment or is an antiferromagnet in 25 of 44, and gave moments to 32 of 38 that have no magnetic order. Its competing phases and elements may have used any of our builds. Put on one zero, their energies agreed within 0.13 meV per atom in nine of ten, but about one magnetic run in fifty ended in another state."}, "notes": ["The moments are spins alone, and a site's is that within a sphere whose radius is about 0.4 of its atom's shortest bond.", "A label such as O1 counts that element's sites, in the structure's order.", "The values with spin–orbit coupling rest on a further run, with no atom moved and the spins started along c. All the others leave it out.", "r²SCAN can give a metal moments that are too large, or that the real one lacks, and can choose the wrong order."], "caution": "Some of these results are doubtful; see the notes after them.", "values": {"magnetic_order": "ferromagnetic", "kind_of_order_is_decided_in_this_method": true, "net_moment_μB_per_formula_unit": 1.0, "magnetisation_T": 0.097, "site_moments_μB": {"O1": 0.09, "O2": 0.2, "O3": 0.2}, "spin_polarisation_at_fermi_level_percent": -100, "whole_band_gap_of_the_insulating_spin_eV": 5.44, "with_spin_orbit": {"sizes_of_spin_moments_μB": {"O": {"from": 0.09, "to": 0.2}}, "net_spin_moment_μB_per_formula_unit": 1.0}, "without_it_on_the_same_k_points": {"sizes_of_spin_moments_μB": {"O": {"from": 0.09, "to": 0.2}}, "net_spin_moment_μB_per_formula_unit": 1.0}, "list_of_orders": [{"order": "parallel spins", "energy_meV_per_magnetic_atom": 0}, {"order": "spins opposed in all of the O2–O3 pairs at 2.91 Å and none at 2.96 Å", "energy_meV_per_magnetic_atom": 4.2}, {"order": "spins opposed in all of the O2–O3 pairs at 2.91 Å and all at 2.96 Å", "energy_meV_per_magnetic_atom": 7.3}, {"order": "spins opposed in none of the O2–O3 pairs at 2.91 Å and all at 2.96 Å", "energy_meV_per_magnetic_atom": 8.4}]}, "structure": {"cell": {"a": 5.457, "b": 5.648, "c": 9.403, "beta": 124.41}, "sites": [["Ca", "4e", 0.2273, 0.0546, 0.7449], ["Mg", "2a", 0, 0, 0], ["Ta", "2d", 0.5, 0, 0.5], ["O", "4e", 0.1626, 0.1997, 0.4522], ["O", "4e", 0.2493, 0.7154, 0.4467], ["O", "4e", 0.353, 0.0292, 0.2546]], "relaxed_in": "r²SCAN", "starting_structure": "a calculated one from the Alexandria database"}, "ground_state": {"method": "r²SCAN", "program": "dft", "energy_above_hull_meV_per_atom": 105}, "notes_on_the_results": {"notes": ["By their coarse meshes of k-points, the list's energies can be several meV off.", "The polarisation is averaged over about 0.1 eV, and is negative since it favours the minority spin.", "This is the lowest state found from 17 collinear starts. The list's distances and energies, per magnetic atom, are from rougher runs with fewer k-points, on the structure relaxed from parallel spins. With the full k-points, and relaxed only where that promised a gain, the best other state lies 4.3 meV per magnetic atom higher. The list leaves out the state without moments, which lies at +25. The atoms that count as magnetic here are 2/3 of the O.", "It is a half-metal, with its gap in the majority spin. The crystal's carriers and moments are those of holes in its anions' p bands. A functional without exact exchange spreads such holes too far, and so can a hybrid on the same symmetric structure. A real crystal would probably trap them, on single anions or in bonds between two, and not be a magnetic metal."]}}